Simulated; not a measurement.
{"formula": "Ti2VC3", "space_group": "Immm", "property": "optical response and colour of a metal", "method": {"name": "r²SCAN", "program": "dft", "known_error": "In our tests on 21 metals, its reflectance near 633 nm missed the measured one by 4 percentage points in the median, but by 19 to 28 in copper, TiN and AuAl₂, and in an earlier test by 38 in VN."}, "notes": ["The spectrum is that of independent particles, without local fields or spin–orbit coupling. The free electrons' damping isn't calculated, but taken as 0.1 eV. The transitions between bands are smeared by 0.1 eV, and their lifetimes, which would smooth peaks and dips, are left out.", "A reflectance is a flat surface's at normal incidence, and the colour is that of its mirror reflection in daylight. They and ε are means over polarisations. The film is free-standing and has that mean ε, and the sunlight is AM1.5G. The sphere is far smaller than the wavelength, and a value for a range is a mean over photon energy.", "The lowest plasmon is taken as the first energy at which ε₁ rises through zero with an ε₂ under 2, or under 5 if that zero is sharp. The strongest peak of energy loss can lie far higher. Over 8 eV ε₁ often grazes zero, so the plasmon can be many eV wide, and another zero could have counted. Its energy hasn't been tested against measurement."], "structure": {"cell": {"a": 3.013, "b": 4.258, "c": 9.053}, "sites": [["Ti", "4i", 0, 0, 0.3328], ["V", "2a", 0, 0, 0], ["C", "2d", 0.5, 0, 0.5], ["C", "4j", 0.5, 0, 0.1627]], "relaxed_in": "r²SCAN", "starting_structure": "a calculated one from the Alexandria database"}, "values": {"unscreened_plasma_energy_of_free_electrons_eV": 4.71, "least_unscreened_plasma_energy_over_polarisations_eV": 4.08, "polarisation_of_plasmon_and_onset": "along a", "lowest_plasmon_eV": 12.34, "interband_onset_eV": null, "reflectance_percent": {"450 nm": 54, "550 nm": 48, "633 nm": 47, "650 nm": 46}, "permittivity_at_633_nm": {"ε1": 14, "ε2": 18}, "interband_ε2": {"0.5 eV": 15, "0.75 eV": 21, "1 eV": 14, "1.25 eV": 11, "1.5 eV": 12, "2 eV": 18, "3 eV": 19, "5 eV": 11}, "colour_CIELAB": {"L*": 75, "a*": 1, "b*": -5, "C*": 5}, "sunlight_absorbed_by_an_opaque_piece_percent": 49, "daylight_through_a_10_nm_film_percent": 21, "width_of_hyperbolic_range_eV": 0.0, "absorption_of_a_small_sphere_in_water_um2_per_um3": {"400 to 700 nm": 9.5, "700 to 1350 nm": 6.7}, "mean_interband_ε2_from_800_to_2500_nm": 14}, "ground_state": {"method": "r²SCAN", "program": "dft", "energy_above_hull_meV_per_atom": 22, "magnetic_order": "none"}, "notes_on_the_results": {"notes": ["The free electrons' plasma energy is 4.71 eV (5.0 along a, 5.0 along b and 4.1 along c). The plasmon is given for light polarised along a, where the crystal conducts best. That polarisation's ε₁ first rises through zero at 1.15 eV, but with an ε₂ of 11 that is too damped to count as a plasmon. The lowest zero that is sharp, or has little loss, is the plasmon at 12.34 eV.", "Up to 8 eV, the mean ε₂ of the transitions between bands has local peaks of 21 at 0.8 eV and 25 at 2.7 eV. For light polarised along a, the ε₂ of the transitions between bands is already over 1 at 0.3 eV, the lowest energy that is looked at, so no onset is given. A clear window, in which it stays under 1 just above the plasmon, is looked for only where the plasmon lies under 5 eV.", "At 633 nm, depending on the polarisation, it reflects 45% along a, 49% along b and 46% along c, a contrast of 4 points.", "Between 0.5 and 5 eV, a small sphere of it in water absorbs with its most prominent peak at 1.12 eV, where its cross-section for each volume is 8.3 μm² per μm³ and ε is −1.2 + 12i for the polarisation that absorbs most. By 5 eV that cross-section has risen further, to 43. The sphere's plasmon needs ε₁ near −3.5 and a small ε₂.", "From 4.52 eV to 5.45 eV, ε₁ is negative for one polarisation and positive for another, and that is the widest of several such stretches. But to count as hyperbolic it has to be larger in size than ε₂ in both, and no such range is 0.05 eV wide. Within that stretch it comes nearest at 4.89 eV, where ε is −1.2 + 11i along a, 1.3 + 12i along b and −0.74 + 12i along c."]}, "run_times": {"this_property": ["r²SCAN single point with independent-particle optics (6 atoms, 1,080 k-points, 36 empty bands): 5.2 min on 4 vCPUs (AMD EPYC)."]}}